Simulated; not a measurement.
{"formula": "La2Be2O5", "space_group": "C2/c", "property": "lattice thermal conductivity", "of": {"temperature_K": 600}, "method": {"name": "the phonons' Boltzmann equation with three-phonon, four-phonon and isotope scattering, and wave-like tunnelling between branches, on forces from r²SCAN", "program": "The DFT code, phono3py 4.13 and FourPhonon 1.3, with our own scripts for the force constants", "known_error": "In our test of r²SCAN near 300 K on 7 crystals with such strongly damped phonons, it was typically a factor of 1.4 from the measured value, and mostly too low."}, "notes": ["The crystal is taken as perfectly ordered, and any mixing of its elements on one kind of site, as in a solid solution, would usually lower the conductivity, and greatly if their masses differ widely.", "The conductivity is a mean over directions, for the perfect lattice as it is at 0 K, whether or not that survives to this temperature.", "The force constants were fitted to the forces in 78 randomly displaced supercells, with Born charges found by perturbation theory with r²SCAN.", "The strongest bonds set the cubic forces' share, which says little of a loosely held atom.", "The carriers' medians are weighted by the heat that each mode carries, and that of the free path needn't be the product of the other two. These medians follow whichever modes still carry the heat, so more scattering can raise them.", "Branches are counted from the lowest at each wavevector.", "The phonons' mesh has 490 wavevectors, and a listed mode's share of the heat is that of all its equivalent wavevectors together. The modes nearest Γ also stand for the longer waves that the mesh misses, so their shares, and those of the lowest frequencies, depend on the mesh. The four-phonon rates are sampled at random, so the lifetime and share of a mode that is scattered mostly that way can be far off.", "Tunnelling between branches is in the conductivity, and is left out of the shares of the heat and of the medians.", "An element's sites are numbered in the order in which the structure lists them.", "Wavevectors q are in the reciprocal axes of the conventional cell.", "The remaining notes are on the crystal's structure and ground state.", "The gap in r²SCAN is typically 20 to 30% too narrow, by our tests."], "caution": "Some of these results are doubtful; see the notes after them.", "values": {"conductivity_W_per_m_K": 1.9, "conductivity_by_axis_W_per_m_K": {"a": 1.9, "b": 1.8, "c": 1.9}, "isotopically_pure_conductivity_W_per_m_K": 1.9, "conductivity_in_100_nm_grains_W_per_m_K": 1.8, "conductivity_by_axis_within_one_100_nm_grain_W_per_m_K": {"a": 1.8, "b": 1.8, "c": 1.9}, "frequency_below_which_heat_is_carried_in_100_nm_grains_cm-1": {"50%": 152, "90%": 564}, "percent_of_heat_by_the_lowest_three_branches_in_100_nm_grains": 32, "lattice_thermal_diffusivity_mm2_per_s": 0.57, "isochoric_heat_capacity_MJ_per_m3_K": 3.28, "heat_carriers": {"median_free_path_nm": 0.89, "median_speed_km_per_s": 2.2, "median_lifetime_ps": 0.49, "percent_of_heat_capacity_that_carries_half_the_heat": 7.7}, "frequency_below_which_heat_is_carried_cm-1": {"50%": 138, "90%": 556}, "percent_of_heat_by_frequency_cm-1": {"0 to 100": 41, "100 to 200": 17, "200 to 300": 11, "300 to 400": 10, "400 to 500": 5, "500 to 600": 8, "600 to 700": 4, "over 700": 4}, "percent_of_heat_by_branch": {"1": 11, "2": 18, "3": 7, "4": 2, "5": 2, "6": 2, "7 to 54": 57}, "modes_that_carry_the_most_heat": [{"branch": 3, "at": "q = (0, 1/7, 0)", "equivalent_wavevectors": 2, "frequency_cm-1": 46, "speed_km_per_s": 6.9, "lifetime_ps": 4.0, "percent_of_heat": 2.4}, {"branch": 2, "at": "q = (1/5, 1/7, 0)", "equivalent_wavevectors": 4, "frequency_cm-1": 42, "speed_km_per_s": 3.7, "lifetime_ps": 5.1, "percent_of_heat": 2.0}, {"branch": 2, "at": "q = (0, 0, 1/7)", "equivalent_wavevectors": 2, "frequency_cm-1": 24, "speed_km_per_s": 3.9, "lifetime_ps": 9.8, "percent_of_heat": 1.9}, {"branch": 2, "at": "q = (0, 1/7, 0)", "equivalent_wavevectors": 2, "frequency_cm-1": 25, "speed_km_per_s": 3.6, "lifetime_ps": 10, "percent_of_heat": 1.8}, {"branch": 1, "at": "q = (1/5, 0, 0)", "equivalent_wavevectors": 2, "frequency_cm-1": 29, "speed_km_per_s": 3.1, "lifetime_ps": 8.3, "percent_of_heat": 1.5}, {"branch": 2, "at": "q = (1/5, 0, 0)", "equivalent_wavevectors": 2, "frequency_cm-1": 31, "speed_km_per_s": 3.4, "lifetime_ps": 6.2, "percent_of_heat": 1.4}, {"branch": 2, "at": "q = (0, 1/7, 1/7)", "equivalent_wavevectors": 4, "frequency_cm-1": 37, "speed_km_per_s": 3.7, "lifetime_ps": 3.8, "percent_of_heat": 1.2}, {"branch": 1, "at": "q = (0, 1/7, 1/7)", "equivalent_wavevectors": 4, "frequency_cm-1": 31, "speed_km_per_s": 3.1, "lifetime_ps": 5.3, "percent_of_heat": 1.2}], "heat_capacity_weighted_anharmonic_linewidth_percent_of_frequency": 7.5, "cubic_forces_at_classical_thermal_displacements_percent_of_harmonic": 18, "four_phonon_percent_of_heat_carrying_phonons_scattering": 27, "tunnelling_percent_of_conductivity": 47}, "structure": {"cell": {"a": 7.533, "b": 7.35, "c": 7.432, "beta": 91.55}, "sites": [["La", "8f", 0.2369, 0.4646, 0.6957], ["Be", "8f", 0.0306, 0.2175, 0.9696], ["O", "4a", 0, 0, 0], ["O", "4c", 0.25, 0.25, 0], ["O", "4e", 0, 0.7492, 0.25], ["O", "8f", 0.0982, 0.3434, 0.4167]], "relaxed_in": "r²SCAN", "starting_structure": "a calculated one from the Materials Project"}, "ground_state": {"method": "r²SCAN", "program": "dft", "energy_above_hull_meV_per_atom": 10, "magnetic_order": "none"}, "notes_on_the_results": {"notes": ["The conductivity would be 29% higher without four-phonon scattering, and unchanged in the relaxation-time approximation.", "Our own correction for the longest sound waves, which phono3py's mesh samples poorly, gives 4% of the conductivity.", "The grains' walls are taken to scatter every phonon. The conductivity in grains includes 0.88 W/(m K) of tunnelling, which was calculated again with the walls' scattering added to the modes' widths. The values by axis within one grain include tunnelling.", "Tunnelling isn't calculated again for the mean values without four-phonon scattering and with one isotope of each element, but is held at 0.88 W/(m K).", "By the fitted force constants, the lowest optical mode at Γ is 54 cm⁻¹, with 86% of its kinetic energy on O (42% on O4 and 31% on O1); and the lowest mode of the waves that double the cell, at the zone-boundary point q = (1, 0, 0), is 30 cm⁻¹, with 88% of its kinetic energy on La and 12% on O (10% on O4). Under 40 cm⁻¹ the fit can be off by tens of cm⁻¹, and can hide a weak instability. A mode can be low because its atoms are heavy, so these shares needn't show which atom is held most loosely.", "At 600 K its phonons are strongly damped. Heat then also shifts their frequencies, which is left out, and can change the value by a third or more.", "A separate calculation of its harmonic spectrum, by frozen waves, found no imaginary mode at its own wavevectors."]}, "run_times": {"this_property": ["Drawing of randomly displaced supercells: 2 s on 4 vCPUs (Intel Xeon).", "r²SCAN single point, 54 runs: from 8 s (90 atoms, 4 k-points) to 21 s (90 atoms, 6 k-points) on 16 vCPUs (AMD EPYC), summing to 11 min.", "r²SCAN single point, 28 runs: from 16 s (54 atoms, 6 k-points) to 27 s (72 atoms, 4 k-points) on 4 vCPUs (AMD EPYC), summing to 11 min.", "r²SCAN DFPT permittivity and Born charges with their ground state (18 atoms, 45 k-points, further k-points of its own for the field's response): 11 s on 16 vCPUs (AMD EPYC).", "phono3py and FourPhonon, phonon Boltzmann transport with three-phonon scattering and randomly sampled four-phonon processes, after a fit of force constants to given forces (18 atoms, 490 three-phonon q-points): 8.2 min on 16 vCPUs (AMD EPYC).", "Together these used 5.9 vCPU-hours."]}}